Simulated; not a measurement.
{"formula": "Sc4SnGeN", "space_group": "Cmcm", "property": "Mössbauer parameters", "of": {"nucleus": "119Sn"}, "method": {"name": "r²SCAN", "program": "dft", "known_error": "In our tests its isomer shifts missed 27 measured ones by 0.12 mm/s on average, and its splittings were typically a quarter off, and too large for tin(II)."}, "notes": ["The parameters are for atoms at rest. Velocities are for the γ ray of 23.87 keV. The splitting has the sign of eQVzz, for the excited level's tabulated quadrupole moment Q of −132 mb (Stone, IAEA, INDC(NDS)-0833, 2021).", "The hyperfine field rests on the calculated magnetic order, leaves out its orbital and dipolar parts, and isn't given as a value. At Sb in Pd₂MnSb it was 15% too large (Phys. Rev. C 13, OSTI 7362589).", "The isomer shift is against CaSnO₃ or SnO₂, from the density at the nucleus by a straight line that is fitted to the measured shifts of 27 sites. How well it ranks similar crystals hasn't been tested.", "Spin–orbit coupling is left out, which can move the gradients at and beside Sn. In our tests it moved some heavy elements' by next to nothing, and Bi's in Bi₂Se₃ by over half.", "The gradients are those of the magnetic state, whose order, uneven filling of the orbitals or slight distortion can give a site a gradient or an asymmetry that the structure's symmetry forbids."], "caution": "The crystal's structure or ground state is in some doubt; see the notes after the results.", "structure": {"cell": {"a": 6.085, "b": 14.637, "c": 6.089}, "sites": [["Sc", "4c", 0, 0.0869, 0.25], ["Sc", "4c", 0, 0.4051, 0.25], ["Sc", "8d", 0.25, 0.25, 0], ["Sn", "4c", 0, 0.6035, 0.25], ["Ge", "4c", 0, 0.8886, 0.25], ["N", "4c", 0, 0.2472, 0.25]], "relaxed_in": "r²SCAN", "starting_structure": "a calculated one from the Alexandria database"}, "values": {"sites": {"Sn": {"isomer_shift_mm_per_s": 1.77, "quadrupole_splitting_mm_per_s": 0.34, "Vzz_1e21_V_per_m2": -4.12, "asymmetry": 0.19, "Vzz_axis": "along b (towards a neighbouring Sc)", "contact_hyperfine_field_T": null}}}, "ground_state": {"method": "r²SCAN", "program": "dft", "energy_above_hull_meV_per_atom": 51, "magnetic_order": "ferromagnetic", "kind_of_order_is_decided_in_this_method": false}, "notes_on_the_results": {"notes": ["At Sn the calculation gives a contact hyperfine field of −8.0 T, counted as positive along the crystal's net spin moment.", "By Löwdin's projections, Sn's valence shell holds 1.43 s and 3.52 p electrons, of which the p orbital along the axis of Vzz holds 1.20 electrons, and the two across it 1.16 each on average. These counts move charge from anions to cations, so they compare only between sites with like neighbours, and to about 0.03 electron. In our tests an imbalance of under 0.2 electron followed the gradient poorly. In a few test crystals an s electron was worth about +3.6 mm/s of shift, and a p electron −0.4.", "The remaining notes are on the crystal's structure and ground state.", "The magnetic order is undecided, since the lowest states are too close to rank with confidence. DFT often gives a metal weak moments that the real one lacks, so this one's may not be real."]}, "run_times": {"this_property": ["r²SCAN single point with electric field gradients, 2 runs (14 atoms, spin-polarised): 59 s (320 k-points) and 77 s (864 k-points) on 16 vCPUs (AMD EPYC).", "r²SCAN single point (14 atoms, 320 k-points, spin-polarised): 55 s on 16 vCPUs (AMD EPYC).", "Together these used 51 vCPU-minutes."]}}